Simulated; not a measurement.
{"material": "amorphous SiO₂/largely crystalline HfO₂ with an oxide layer of 75% Mo and 25% Ta", "family": "dipole layers between amorphous silica and largely crystalline hafnia", "design": {"dopant": "Ta", "codopant": "Mo", "share": 75}, "added_cations_1e14_per_cm2": {"Mo": 5.44, "Ta": 1.81}, "method": "Learned potentials made this structure. NEP89 quenched the two films, and PET-MAD relaxed them, and then, with every mass set to 25 u, melted the middle of the stack at 5000 K, held it at 3200 K for 4.5 ps, cooled it to 1400 K in 9 ps and then to 100 K, and relaxed it. r²SCAN at 500 eV (PAW, Γ point, dipole correction) then relaxed it for up to 12 steps, towards 0.12 eV/Å. Atoms tagged 0 stayed where the potentials put them, and those tagged 2 moved as one body. The undoped stacks' and crystalline oxides' values were calculated beforehand in the DFT code, with the same PAW files. A threshold shift is the vacuum step of a blank, which is the same stack with a layer of HfO₂, less this stack's.", "check_against_measurements": "This method missed its check: for six elements, differences between mean shifts were 0.32 V off, where 0.25 was allowed and predicting no change gives 0.44. That supports a large change's direction, and not its size. The other quantities are unchecked. No measured shift was compared for Mo.", "limits": "There is no silicon channel, gate metal or fixed charge, and the layer was put at the interface by hand. The potentials have no explicit long-range electrostatics. PET-MAD's energies favour large dipoles more than r²SCAN's do, so it probably exaggerates differences between layers. The slab's free faces can set its gap. The melt's height is fixed by an assumed volume for each oxide, which the added thickness mostly repeats.", "note": "This is one small glass. Its step scatters from glass to glass by 0.6 to 1.2 V, depending on the layer, so only the mean of many is a prediction. A state's shares are as the DFT code divides it among the atoms, and another division would give other shares.", "zero_of_the_shifts": "The blank only adds HfO₂ to HfO₂, which should shift nothing, yet its vacuum step lies 0.26 ± 0.05 V from that of the stack with no layer, for an unknown cause. So the zero of these shifts is unsure by about that much, and those from the blank were mostly more negative than the measured ones.", "threshold_shift_of_all_cells_V": {"mean": -0.42, "standard_error": 0.08, "cells": 127, "mean_from_the_stack_with_no_layer": -0.156}, "r2SCAN": {"vacuum_step_hafnia_less_silica_eV": -1.907, "slab_gap_eV": 2.706, "highest_filled_state_shares": {"Si": 0.0, "O": 0.97, "Hf": 0.01, "Mo": 0.02, "Ta": 0.0}, "lowest_empty_state_shares": {"Si": 0.0, "O": 0.4, "Hf": 0.03, "Mo": 0.56, "Ta": 0.0}, "threshold_shift_V": 0.291, "largest_force_left_eV_per_angstrom": 0.081, "dopants": {"Mo": {"effective_coordination_number": 3.88, "oxygen_bond_angstrom": 1.777, "share_of_its_oxygens_on_Si": 0.13, "share_of_its_oxygens_on_Hf": 0.3}, "Ta": {"effective_coordination_number": 5.16, "oxygen_bond_angstrom": 1.939, "share_of_its_oxygens_on_Si": 0.1, "share_of_its_oxygens_on_Hf": 0.5}}, "Si_O_Si_bridges": 46, "oxygens_on_one_Si": 4, "O_O_bonds": 0}, "structure_from_the_learned_potentials": {"cell_angstrom": [10.5, 10.5, 30.0], "elements": "Si O Si O O O O O O Si O O O O Si Si O Si O Si O O O O Si O Si Si O O Si O O Si Si Si O O O Si O Si O O O Si Si Si Si O O O O O O O O O O O Si Si O O Si O O Si O O O O Hf O O O O O O O O O O O Hf Hf Hf O Hf O O O O O Hf Hf O O Hf O Hf O O O Hf O O O O Hf Hf O O Hf O O O O Hf Hf O O Hf Hf O O Hf O O Hf O O O Hf Hf O O O Hf O Hf O Hf O O O Mo O Mo O O O O O O Mo O O O O Mo O Mo O O O Ta O O O O Mo O Ta O", "tags": "1110101011001010111000011000011000001001101011011110011011100010000111001111212221121112122211122121222212112221222121112112111221111221122122221111111111111111111111111111111", "positions_angstrom": [[4.714, 9.817, 11.185], [0.052, 0.801, 10.015], [10.309, 7.014, 12.568], [9.895, 1.526, 5.945], [6.654, 6.536, 12.575], [2.95, 8.216, 5.223], [3.065, 8.436, 15.874], [3.954, 6.67, 8.647], [9.646, 2.418, 11.765], [10.233, 0.886, 11.612], [7.539, 0.433, 5.176], [5.524, 9.154, 5.148], [1.107, 7.37, 11.647], [8.316, 4.594, 7.588], [7.476, 0.142, 11.295], [4.426, 3.384, 8.47], [3.363, 1.819, 12.345], [7.264, 4.464, 8.81], [2.107, 2.338, 10.138], [0.412, 2.685, 6.488], [1.203, 8.597, 7.134], [1.874, 0.763, 8.112], [1.94, 2.366, 6.071], [7.194, 5.721, 9.902], [7.673, 5.827, 11.463], [10.326, 4.081, 5.923], [7.068, 9.426, 5.618], [8.041, 10.284, 8.217], [0.317, 2.795, 8.116], [4.95, 8.642, 10.09], [2.644, 0.468, 12.93], [9.375, 7.399, 7.168], [2.1, 6.208, 6.717], [9.219, 7.242, 5.55], [4.06, 9.236, 5.877], [2.875, 1.327, 6.922], [1.056, 0.516, 12.48], [3.12, 4.274, 8.142], [8.546, 5.795, 5.226], [8.169, 2.944, 11.269], [6.173, 9.908, 11.927], [1.636, 7.568, 5.944], [7.145, 1.714, 11.475], [5.764, 4.244, 8.117], [7.958, 3.289, 9.697], [3.578, 2.0, 10.75], [8.265, 1.59, 6.053], [3.946, 8.259, 8.886], [1.315, 7.512, 10.064], [4.53, 3.128, 10.084], [7.574, 10.187, 9.736], [0.289, 7.352, 5.018], [3.415, 0.221, 5.878], [0.168, 5.591, 13.328], [2.487, 8.54, 9.595], [9.588, 9.929, 7.882], [7.86, 4.322, 12.055], [4.292, 0.608, 10.278], [8.972, 10.386, 11.907], [7.849, 1.303, 7.632], [10.303, 8.498, 7.931], [2.657, 5.803, 8.191], [1.551, 6.067, 9.348], [7.112, 9.356, 7.25], [8.732, 4.411, 6.044], [4.313, 8.902, 7.428], [8.168, 8.371, 5.016], [1.03, 1.708, 9.11], [3.501, 9.708, 12.284], [10.434, 8.1, 9.475], [4.19, 2.051, 7.568], [7.878, 3.098, 5.552], [0.883, 9.947, 19.535], [10.242, 2.778, 18.745], [0.394, 8.284, 20.49], [6.67, 3.247, 17.239], [0.706, 4.29, 24.983], [5.305, 3.878, 20.402], [4.207, 4.29, 24.983], [0.707, 9.539, 24.983], [9.459, 1.881, 22.974], [1.542, 1.342, 16.958], [10.102, 8.126, 13.673], [7.707, 9.538, 24.982], [7.505, 9.974, 19.443], [4.132, 4.795, 19.136], [4.159, 10.326, 19.443], [4.208, 9.539, 24.983], [9.398, 6.887, 20.785], [5.958, 9.856, 23.163], [5.956, 1.883, 22.974], [9.458, 9.856, 23.162], [4.07, 5.95, 17.314], [6.616, 8.623, 17.891], [2.219, 7.038, 17.061], [2.457, 8.388, 24.554], [4.204, 7.098, 24.921], [0.335, 7.197, 16.283], [9.458, 3.139, 24.556], [0.992, 3.337, 15.033], [4.208, 5.724, 23.453], [7.71, 4.289, 24.984], [7.71, 7.097, 24.924], [4.209, 1.849, 24.93], [2.295, 7.272, 20.857], [2.457, 4.608, 23.165], [4.102, 3.095, 18.074], [5.63, 7.327, 15.636], [9.458, 4.603, 23.161], [5.958, 3.138, 24.557], [9.458, 8.388, 24.554], [7.688, 0.548, 21.251], [0.708, 7.097, 24.927], [4.209, 0.477, 23.458], [2.452, 7.134, 22.97], [4.036, 0.283, 17.35], [0.708, 1.848, 24.929], [4.774, 2.442, 15.481], [6.115, 7.225, 20.856], [9.465, 1.906, 20.7], [2.459, 1.886, 22.975], [4.2, 1.066, 21.216], [0.68, 4.578, 19.495], [2.458, 3.14, 24.558], [6.713, 0.643, 16.649], [2.786, 9.125, 20.398], [2.286, 2.128, 20.943], [5.959, 4.606, 23.165], [5.958, 7.132, 22.971], [6.173, 2.224, 20.867], [5.635, 9.123, 20.316], [0.755, 5.894, 21.339], [0.487, 3.192, 21.077], [7.709, 0.474, 23.456], [0.707, 5.726, 23.453], [0.734, 0.649, 21.324], [9.633, 5.754, 19.252], [7.708, 1.847, 24.925], [0.709, 0.476, 23.457], [7.98, 8.243, 20.269], [7.71, 5.723, 23.454], [9.461, 7.131, 22.971], [5.958, 8.389, 24.553], [2.459, 9.86, 23.166], [5.982, 0.988, 19.195], [1.213, 4.434, 17.489], [7.976, 1.02, 15.419], [7.932, 3.073, 20.661], [1.604, 4.787, 14.154], [2.202, 6.299, 19.078], [5.891, 6.317, 18.974], [2.392, 5.884, 15.272], [4.071, 8.326, 18.25], [2.806, 0.412, 14.528], [0.614, 9.805, 15.531], [5.344, 2.189, 17.047], [2.621, 3.926, 20.111], [2.357, 0.924, 19.372], [4.189, 6.367, 21.108], [1.62, 9.125, 17.834], [6.762, 6.438, 14.458], [9.041, 6.681, 11.605], [5.381, 7.411, 17.531], [9.44, 0.226, 19.334], [9.334, 2.044, 16.151], [6.709, 4.823, 14.86], [0.44, 2.769, 16.933], [7.635, 5.99, 21.396], [9.005, 9.014, 17.04], [7.291, 1.932, 14.189], [8.497, 10.0, 14.696], [9.866, 8.573, 15.602], [2.735, 4.408, 12.972], [2.54, 10.192, 16.273], [8.275, 7.02, 15.045]]}, "structure_after_r2SCAN": {"cell_angstrom": [10.5, 10.5, 30.0], "elements": "Si O Si O O O O O O Si O O O O Si Si O Si O Si O O O O Si O Si Si O O Si O O Si Si Si O O O Si O Si O O O Si Si Si Si O O O O O O O O O O O Si Si O O Si O O Si O O O O Hf O O O O O O O O O O O Hf Hf Hf O Hf O O O O O Hf Hf O O Hf O Hf O O O Hf O O O O Hf Hf O O Hf O O O O Hf Hf O O Hf Hf O O Hf O O Hf O O O Hf Hf O O O Hf O Hf O Hf O O O Mo O Mo O O O O O O Mo O O O O Mo O Mo O O O Ta O O O O Mo O Ta O", "tags": "1110101011001010111000011000011000001001101011011110011011100010000111001111212221121112122211122121222212112221222121112112111221111221122122221111111111111111111111111111111", "positions_angstrom": [[4.702, 9.809, 11.171], [0.011, 0.82, 9.988], [10.193, 6.976, 12.492], [9.895, 1.526, 5.945], [6.542, 6.502, 12.531], [2.95, 8.216, 5.223], [2.798, 8.321, 15.787], [3.954, 6.67, 8.647], [9.621, 2.422, 11.769], [10.203, 0.89, 11.583], [7.539, 0.433, 5.176], [5.524, 9.154, 5.148], [1.038, 7.33, 11.645], [8.316, 4.594, 7.588], [7.454, 0.139, 11.282], [4.426, 3.384, 8.47], [3.362, 1.77, 12.342], [7.256, 4.459, 8.796], [2.095, 2.323, 10.147], [0.412, 2.685, 6.488], [1.203, 8.597, 7.134], [1.874, 0.763, 8.112], [1.94, 2.366, 6.071], [7.111, 5.708, 9.877], [7.583, 5.815, 11.43], [10.326, 4.081, 5.923], [7.068, 9.426, 5.618], [8.041, 10.284, 8.217], [0.317, 2.795, 8.116], [4.951, 8.638, 10.078], [2.607, 0.425, 12.886], [9.375, 7.399, 7.168], [2.1, 6.208, 6.717], [9.219, 7.242, 5.55], [4.06, 9.236, 5.877], [2.875, 1.327, 6.922], [1.03, 0.496, 12.424], [3.12, 4.274, 8.142], [8.546, 5.795, 5.226], [8.15, 2.946, 11.252], [6.153, 9.911, 11.922], [1.636, 7.568, 5.944], [7.128, 1.714, 11.439], [5.764, 4.244, 8.117], [7.965, 3.299, 9.684], [3.569, 1.986, 10.748], [8.265, 1.59, 6.053], [3.94, 8.256, 8.882], [1.301, 7.498, 10.066], [4.517, 3.12, 10.085], [7.56, 10.174, 9.73], [0.289, 7.352, 5.018], [3.415, 0.221, 5.878], [-0.026, 5.528, 13.235], [2.484, 8.522, 9.614], [9.588, 9.929, 7.882], [7.816, 4.32, 12.039], [4.28, 0.598, 10.263], [8.949, 10.393, 11.899], [7.849, 1.303, 7.632], [10.303, 8.498, 7.931], [2.657, 5.803, 8.191], [1.548, 6.059, 9.348], [7.112, 9.356, 7.25], [8.732, 4.411, 6.044], [4.313, 8.902, 7.428], [8.168, 8.371, 5.016], [1.024, 1.708, 9.104], [3.48, 9.673, 12.258], [10.433, 8.103, 9.473], [4.19, 2.051, 7.568], [7.878, 3.098, 5.552], [0.574, 9.829, 19.442], [9.915, 2.642, 18.647], [0.083, 8.158, 20.38], [6.477, 3.028, 17.149], [0.385, 4.191, 24.887], [4.958, 3.748, 20.356], [3.887, 4.191, 24.887], [0.386, 9.44, 24.888], [9.138, 1.782, 22.878], [1.279, 1.24, 16.872], [9.917, 8.051, 13.614], [7.387, 9.439, 24.887], [7.196, 9.852, 19.345], [3.83, 4.684, 19.056], [3.847, 10.193, 19.37], [3.888, 9.44, 24.887], [9.084, 6.768, 20.681], [5.638, 9.757, 23.068], [5.635, 1.784, 22.878], [9.138, 9.756, 23.067], [3.812, 5.827, 17.219], [6.346, 8.469, 17.843], [1.957, 6.934, 16.964], [2.136, 8.289, 24.458], [3.884, 6.999, 24.825], [0.082, 7.121, 16.21], [9.138, 3.04, 24.46], [0.623, 3.214, 14.937], [3.887, 5.624, 23.357], [7.389, 4.19, 24.888], [7.389, 6.998, 24.828], [3.888, 1.75, 24.834], [1.975, 7.149, 20.758], [2.137, 4.509, 23.069], [3.872, 3.004, 17.979], [5.406, 7.224, 15.546], [9.138, 4.504, 23.065], [5.637, 3.039, 24.461], [9.138, 8.289, 24.459], [7.371, 0.436, 21.164], [0.387, 6.998, 24.832], [3.888, 0.378, 23.362], [2.131, 7.035, 22.874], [3.765, 0.172, 17.293], [0.388, 1.749, 24.833], [4.544, 2.278, 15.417], [5.808, 7.109, 20.755], [9.143, 1.791, 20.595], [2.139, 1.787, 22.879], [3.884, 0.935, 21.135], [0.362, 4.45, 19.378], [2.137, 3.041, 24.462], [6.41, 0.435, 16.564], [2.463, 9.004, 20.319], [1.973, 2.013, 20.844], [5.638, 4.507, 23.069], [5.638, 7.033, 22.876], [5.855, 2.105, 20.775], [5.332, 9.02, 20.244], [0.439, 5.772, 21.238], [0.169, 3.073, 20.972], [7.388, 0.374, 23.36], [0.387, 5.626, 23.358], [0.419, 0.538, 21.227], [9.328, 5.644, 19.145], [7.387, 1.748, 24.83], [0.389, 0.377, 23.361], [7.667, 8.128, 20.185], [7.389, 5.624, 23.358], [9.14, 7.032, 22.876], [5.637, 8.29, 24.457], [2.138, 9.761, 23.07], [5.668, 0.878, 19.095], [0.902, 4.287, 17.391], [7.678, 0.8, 15.338], [7.611, 2.955, 20.581], [1.332, 4.642, 14.087], [1.911, 6.179, 18.974], [5.605, 6.169, 18.898], [2.124, 5.713, 15.227], [3.792, 8.194, 18.181], [2.666, 0.327, 14.492], [0.38, 9.717, 15.429], [5.095, 2.041, 16.989], [2.301, 3.794, 19.984], [2.054, 0.81, 19.284], [3.872, 6.249, 21.012], [1.358, 9.027, 17.754], [6.585, 6.347, 14.414], [8.938, 6.688, 11.507], [5.101, 7.278, 17.45], [9.126, 0.096, 19.258], [9.043, 1.816, 16.06], [6.488, 4.726, 14.791], [0.125, 2.623, 16.831], [7.322, 5.883, 21.304], [8.762, 8.968, 16.955], [6.987, 1.722, 14.124], [8.202, 9.792, 14.57], [9.621, 8.493, 15.52], [2.473, 4.216, 12.933], [2.286, 10.089, 16.199], [8.104, 6.874, 15.04]]}, "run_times": ["melt and quench of 2 cells with the learned potential PET-MAD, 64 runs (175 atoms): 2,414 to 6,155 s each on 4 vCPUs (AMD EPYC, Intel Xeon).", "r²SCAN relaxation, 128 runs (175 atoms): 132 to 1,248 s each on 16 vCPUs (AMD EPYC, Intel Xeon).", "HSE06 single point, 4 runs (175 atoms): 655 to 1,782 s each on 16 vCPUs (AMD EPYC, Intel Xeon)."]}